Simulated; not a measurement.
{"formula": "YbGa2Se4", "space_group": "Cccm", "property": "electric field gradients and quadrupole couplings", "method": {"name": "r²SCAN+rVV10", "program": "dft", "known_error": "In our tests on 74 crystals, 83 quadrupole couplings of various elements lay typically 10% from the measured ones, and within 25% four times in five, though small ones can be far off."}, "notes": ["The gradients are for atoms at rest. Vzz is the tensor's principal value of largest size. A coupling is the size of eQVzz/h, for the isotope's tabulated quadrupole moment Q (Stone, IAEA, INDC(NDS)-0833, 2021). A site's number counts its element's sites in the structure's order.", "Spin–orbit coupling is left out, which can move the gradients at and beside Yb. In our tests it moved some heavy elements' by next to nothing, and Bi's in Bi₂Se₃ by over half.", "The remaining notes are on the crystal's structure and ground state.", "r²SCAN binds trivalent Yb too weakly, by about 0.6 eV for each Yb atom beyond its usual error, and divalent YbCl₂ by 0.4, in our tests against measurement."], "caution": "Some of these results are doubtful; see the notes after them.", "values": {"sites": {"Yb": {"Vzz_1e21_V_per_m2": null}, "Ga": {"Vzz_1e21_V_per_m2": -2.61, "asymmetry": 0.57, "Vzz_axis": "at 22° to its shortest bond (to Se)", "isotope": "69Ga", "quadrupole_coupling_size_MHz": 10.8, "highest_NQR_line_MHz": 5.67}, "Se1": {"Vzz_1e21_V_per_m2": -19.9, "asymmetry": 0.43}, "Se2": {"Vzz_1e21_V_per_m2": -19.9, "asymmetry": 0.57}}}, "structure": {"cell": {"a": 6.275, "b": 10.412, "c": 10.464}, "sites": [["Yb", "4a", 0, 0, 0.25], ["Ga", "8l", 0.0019, 0.2651, 0], ["Se", "8k", 0.25, 0.25, 0.1769], ["Se", "8l", 0.228, 0.9259, 0]], "relaxed_in": "r²SCAN+rVV10", "starting_structure": "a calculated one from the Materials Project"}, "ground_state": {"method": "r²SCAN+rVV10", "program": "dft", "energy_above_hull_meV_per_atom": 21, "magnetic_order": "none"}, "notes_on_the_results": {"notes": ["In 10²¹ V/m², Vzz comes out as +5.14 (asymmetry 0.88) at Yb. That isn't given as a value, since the f shell may be partly filled, and this calculation can't be relied on for which of its orbitals are filled.", "By Löwdin's projections, Ga's p orbital along the axis of Vzz holds 0.57 electrons, and the two across it 0.57 each on average. These counts move charge from anions to cations, so they compare only between sites with like neighbours, and to about 0.03 electron. In our tests an imbalance of under 0.2 electron followed the gradient poorly.", "At Se1 and Se2, a coarser mesh of k-points may change the gradient by up to a quarter, or by 0.04 × 10²¹ V/m² where it is small.", "Where the asymmetry is near 1, Vzz's sign and axis say little.", "The remaining notes are on the crystal's structure and ground state.", "r²SCAN puts ytterbium's filled 4f states too high, which often closes a gap. In that functional the crystal's electrons nearly fill whole bands, so the real one may well be a semiconductor.", "Spin–orbit coupling takes the ground state's density of states at the Fermi level from 0.20 to 0.00 per eV per atom."]}, "run_times": {"this_property": ["r²SCAN+rVV10 single point with electric field gradients, 2 runs (14 atoms): 24 s (256 k-points) and 43 s (504 k-points) on 16 vCPUs (AMD EPYC).", "r²SCAN+rVV10 single point (14 atoms, 256 k-points): 39 s on 16 vCPUs (Intel Xeon).", "Together these used 28 vCPU-minutes."]}}